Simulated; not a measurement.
{"formula": "Co2PdRhSe6", "space_group": "R3", "property": "magnetocrystalline anisotropy and orbital moments", "method": {"name": "r²SCAN with spin–orbit coupling, in the projected form, by second variation, summed by tetrahedra, without the spins' canting", "program": "dft", "known_error": "On 20 ferromagnetic metals in our tests, given their measured structures and orders, it had the measured easy direction for 16 and the anisotropy constant within a factor of two for 10, but another order can reverse its sign. r²SCAN has no unique form for spins that can tilt. On 60 random magnets with small cells, in the DFT code but with smearing, older PAW data and coarser k-meshes, the spin–orbit part in its multicollinear form, which we trust less, differed from the projected form's by a median of 21%, and had the other sign for 6."}, "notes": ["The anisotropy is for 0 K, and includes the dipolar energy. We haven't tested the orbital moments against measurements.", "An element's sites are numbered as they come in the structure.", "The remaining notes are on the crystal's structure and ground state.", "Without a U, r²SCAN can turn an insulating sulfide or selenide with moments into a metal, as r²SCAN did GaV₄S₈ in our tests, though most such metals had no gap in HSE06 either.", "r²SCAN can give a metal moments that are too large, or that the real one lacks, and can choose the wrong order."], "values": {"anisotropy_constant_MJ_per_m3": 0.61, "anisotropy_energy_meV_per_magnetic_atom": 0.35, "easy_axis": "c", "direction_is_clear_of_the_k_point_error": true, "spin_magnetisation_T": 0.07, "orbital_moments_μB": {"spins along c": {"Co1": 0.031, "Co2": 0.037, "Pd": 0.003, "Se1": 0.005, "Se2": 0.006}, "spins along a": {"Co1": 0.038, "Co2": 0.045, "Pd": 0.003, "Se1": 0.005, "Se2": 0.005}}}, "structure": {"cell": {"a": 6.219, "c": 16.329}, "sites": [["Co", "3a", 0, 0, 0], ["Co", "3a", 0, 0, 0.498], ["Pd", "3a", 0, 0, 0.1971], ["Rh", "3a", 0, 0, 0.6972], ["Se", "9b", 0.0196, 0.651, 0.7609], ["Se", "9b", 0.0219, 0.3766, 0.2628]], "relaxed_in": "r²SCAN", "starting_structure": "a calculated one from the Alexandria database"}, "ground_state": {"method": "r²SCAN", "program": "dft", "energy_above_hull_meV_per_atom": 73, "magnetic_order": "ferromagnetic"}, "notes_on_the_results": {"notes": ["Spin–orbit coupling is added to the collinear state by second variation. In r²SCAN the spin moments within atomic spheres are Co1 0.72, Co2 0.83, Pd 0.04, Se1 −0.05, Se2 −0.06 μB.", "The easy axis is c. Spins at right angles to it, along a, cost 0.348 meV per magnetic atom more, so K = 0.61 MJ/m³, to within about 0.08 from the k-points and how they are summed.", "In meV per magnetic atom, the energy along a less that along c is made of +0.256 from spin–orbit coupling in second variation with smearing, +0.092 from removing the smearing and +0.000 from the dipolar fields between the atoms (without a sample's shape). Half the change in each element's spin–orbit energy is Co +0.011, Pd +0.018, Rh −0.006, Se +0.148. That splits what two elements cause together equally between them, and would add up to the first part if second order were exact. Here the shares add up to +0.170, which is far from it, so they are at best a rough guide to which element causes the anisotropy.", "Orbital moments are means over a site's atoms, projected on orthogonalised (Löwdin) atomic orbitals, in second variation, and positive where parallel to the atom's spin.", "The anisotropy field 2|K|/M would be 22.1 T and the hardness 12.59, but no field, magnetic hardness or energy product is given as a value where μ₀M is under 0.2 T.", "The dipolar part is summed over the spin density of the run without spin–orbit coupling. It leaves out each atom's field on itself, taking an atom to be all the points that lie nearest to it.", "In its projected form, r²SCAN sees the spin density only along the direction that is being tested, so a tilt of the spins away from that direction has no exchange field. Symmetry lets the spins cant when they lie along some of these directions. The projected form leaves out the energy of that canting, which can exceed the whole anisotropy, and reverse its sign.", "The finest k-mesh has 5,832 points. The directions' energies are summed on it by tetrahedra, which have no smearing but converge more slowly with the k-mesh. The density, the spin and orbital moments and the elements' shares have a Gaussian smearing of 0.1 eV. The PAW data and the cutoff, of 561 eV, are the defaults of the DFT code."]}, "run_times": {"this_property": ["r²SCAN single point (10 atoms, 6×6×6 k-mesh, spin-polarised): 39 s on 4 vCPUs (Intel Xeon).", "NumPy and SciPy, dipolar sum over the spin density: 4 s on 4 vCPUs (Intel Xeon).", "r²SCAN single point with force-theorem magnetic anisotropy, continued from the converged state, 2 runs (10 atoms, 6×6×6 k-mesh, spin-polarised): 7.4 min (12×12×12 k-mesh for the non-self-consistent bands) and 19 min (18×18×18 k-mesh for the non-self-consistent bands) on 4 vCPUs (Intel Xeon).", "Together these used 1.8 vCPU-hours."]}}